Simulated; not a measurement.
{"formula": "Mg3MnTe4", "space_group": "P-4m2", "property": "dielectric response", "method": {"name": "r²SCAN+rVV10 finite displacements for the vibrations and the Born charges, by forces and Berry phases, and PBEsol+U (U = 3.9 eV on Mn) perturbation theory for the electronic permittivity, at 0 K, in its magnetic order", "program": "dft", "known_error": "In our tests on magnetic insulators, nearly all with a U, PBEsol's electronic permittivity on its own structures was typically 17% above the measured one (17 crystals, whose mean errors ran from 5 to 40%), and in CrN, where it stood in as it does here, both permittivities were about 35% above those of one measured film."}, "notes": ["The indices and the reflectance, at normal incidence, hold well below the gap and above the vibrations, and the polarisability is by Clausius and Mossotti's relation. A single permittivity is a mean over directions, and the single index and the reflectance follow from the mean electronic permittivity. The principal indices are listed lowest first, and the birefringence is their spread.", "Tensors have x along a and y in the plane of a and b, and a Born tensor is that of the atom at its site's listed position, with a row for each direction of the field. An element's sites are numbered in the structure's order.", "The listed frequencies are harmonic, at Γ and transverse, with each degenerate set given once. Stability away from Γ wasn't calculated.", "The static permittivity is for a cell that keeps its shape, so it leaves out any part from a piezoelectric strain.", "The values leave out spin–orbit coupling.", "The remaining notes are on the crystal's structure and ground state.", "Without a U, the gap in r²SCAN+rVV10 of a compound with moments on an open d shell can be several times too narrow.", "With spin–orbit coupling a gap in r²SCAN+rVV10 is usually too narrow, so it needn't be nearer the real one than the gap without.", "r²SCAN+rVV10 can choose the wrong magnetic order, or give one to a crystal that really has none."], "caution": "Some of these results are doubtful; see the notes after them.", "values": {"static_permittivity": 8.05, "electronic_permittivity": 5.86, "ionic_permittivity": 2.19, "refractive_index": 2.42, "principal_refractive_indices": [2.413, 2.425, 2.425], "birefringence": 0.012, "reflectance_below_the_gap": 0.173, "electronic_polarisability_Å3_per_formula_unit": 38.7, "static_permittivity_tensor": [[8.08, 0, 0], [0, 8.08, 0], [0, 0, 8.01]], "electronic_permittivity_tensor": [[5.88, 0, 0], [0, 5.88, 0], [0, 0, 5.82]], "born_charges_e": [{"site": "Mg1", "mean": 1.93, "tensor": [[1.88, 0, 0], [0, 1.88, 0], [0, 0, 2.03]]}, {"site": "Mg2", "mean": 1.93, "tensor": [[1.88, 0, 0], [0, 1.87, 0], [0, 0, 2.04]]}, {"site": "Mn", "mean": 1.76, "tensor": [[1.94, 0, 0], [0, 1.94, 0], [0, 0, 1.41]]}, {"site": "Te1", "mean": -1.94, "tensor": [[-1.89, 0, 0], [0, -1.89, 0], [0, 0, -2.02]]}, {"site": "Te2", "mean": -1.84, "tensor": [[-1.68, 0, 0], [0, -2.11, 0], [0, 0, -1.74]]}], "infrared_active_frequencies_cm-1": [42, 45, 54, 83, 186, 193, 234, 236, 241, 255, 291], "permittivity_that_each_adds": [0.0, 0.01, 0.0, 0.0, 0.31, 0.22, 0.02, 0.0, 1.13, 0.51, 0.0], "other_optical_frequencies_cm-1": [86, 123, 290], "highest_polar_longitudinal_frequency_cm-1": 291}, "structure": {"cell": {"a": 4.525, "c": 12.804}, "sites": [["Mg", "1a", 0, 0, 0], ["Mg", "2f", 0.5, 0.5, 0.2535], ["Mn", "1d", 0, 0, 0.5], ["Te", "2g", 0, 0.5, 0.1268], ["Te", "2g", 0, 0.5, 0.6194]], "relaxed_in": "r²SCAN+rVV10", "starting_structure": "a calculated one from the Materials Project"}, "ground_state": {"method": "r²SCAN+rVV10", "program": "dft", "energy_above_hull_meV_per_atom": 10, "magnetic_order": "antiferromagnetic"}, "notes_on_the_results": {"notes": ["Those differ slightly, which adds to the error of any difference between the runs, and can by itself fail a check.", "Perturbation theory here doesn't take r²SCAN with spin, so the electronic permittivity is PBEsol+U's, on the same structure. HSE06 gave no electronic permittivity. The response to a field didn't converge with the k-points of our usual mesh, and no finer one was run. So PBEsol stood in for HSE06, with a U of 3.9 eV on Mn. In our tests PBEsol+U's value was 8 to 34% above HSE06's in seven magnets, and 81% in one with a narrow gap, so it doesn't compare well with another crystal's in HSE06.", "Of the 2.19 that the ions add to the mean permittivity, 1.13 comes from the vibration at 241 cm⁻¹ (kinetic energy 84% Mg and 16% Te), 0.51 from that at 255 cm⁻¹ (85% Mg and 12% Te) and 0.31 from that at 186 cm⁻¹ (68% Mn and 32% Te). The polar vibrations' mean frequency, weighted by what each adds and taken over inverse squares, is 227 cm⁻¹. That leaves out those under 186 cm⁻¹, which together add only 0.01.", "The lowest optical vibration's kinetic energy is 76% Te and 16% Mn, and the highest one's 97% Mg.", "For comparison, the crystal was relaxed again and calculated wholly in PBEsol, with a U of 3.9 eV on Mn, without dispersion forces. Its volume there is 0.7% larger. Its gap on the k-mesh is then 2.34 eV. That gives a mean electronic permittivity of 5.85 and a static one of 8.11, with the lowest vibration at 40 cm⁻¹. That relaxation, and any run in PBEsol with phonons or Berry phases, count in this record's times, but not in its values.", "A separate calculation in HSE06, on the structure that is given, and free to go on to a finer k-mesh, gave a mean electronic permittivity of 5.23."]}, "run_times": {"this_property": ["r²SCAN+rVV10 finite-difference Γ-point phonons with their ground state (16 atoms, 36 k-points, spin-polarised): 2.1 min on 16 vCPUs (AMD EPYC).", "r²SCAN+rVV10 single point with Berry-phase polarisation, 10 runs (16 atoms, 5×5×5 k-mesh, spin-polarised): 40 s to 7.8 min each on 4 vCPUs, summing to 28 min.", "r²SCAN+rVV10 single point with Berry-phase polarisation, 3 runs (16 atoms, 5×5×5 k-mesh, spin-polarised): 4 to 5 s each on one H100 GPU, summing to 14 s.", "r²SCAN+rVV10 single point with Berry-phase polarisation (16 atoms, 5×5×5 k-mesh, spin-polarised): 64 s on 16 vCPUs (AMD EPYC).", "HSE06 single point (16 atoms, 9 k-points, spin-polarised): 29 s on 16 vCPUs (AMD EPYC).", "HSE06 DFPT permittivity and Born charges with their ground state (16 atoms, 9 k-points, spin-polarised): 13 min on 32 vCPUs (AMD EPYC).", "PBEsol+U single point, 3 runs (16 atoms, spin-polarised): from 18 s (25 k-points) to 67 s (64 k-points) on 4 vCPUs (AMD EPYC), summing to 1.9 min.", "PBEsol+U single point with band energies, 3 runs (16 atoms, 64 k-points, spin-polarised): from 29 s (bands at 3 k-points) to 93 s (bands at 26 k-points) on 4 vCPUs, summing to 2.7 min.", "PBEsol+U single point with band energies (16 atoms, 64 k-points, bands at 26 k-points, spin-polarised): 19 s on 16 vCPUs (AMD EPYC).", "PBEsol+U DFPT permittivity and Born charges with their ground state (16 atoms, 9 k-points, spin-polarised): 3.4 min on 4 vCPUs (AMD EPYC 9R45).", "PBEsol+U DFPT permittivity and Born charges with their ground state (16 atoms, 36 k-points, further k-points of its own for the field's response, spin-polarised): 5.2 min on 4 vCPUs (Intel Xeon Platinum 8124M).", "PBEsol+U relaxation (16 atoms, 25 k-points, spin-polarised, 4 steps): 27 s on 4 vCPUs (AMD EPYC).", "PBEsol+U DFPT Γ-point phonons, permittivity and Born charges with their ground state (16 atoms, 36 k-points, further k-points of its own for the field's response, spin-polarised): 2.9 min on 16 vCPUs (Intel Xeon).", "Together these used 11 vCPU-hours and 14 s of an H100."]}}